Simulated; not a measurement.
{"formula": "W2NiP3", "space_group": "C2/m", "property": "surface energy and work function", "of": {"face": "(0 0 1)", "terminations": ["P, with P at 0.28 Å and W at 0.48 Å beneath it as cut", "W, with P at 0.50 Å beneath it as cut"]}, "method": {"name": "r²SCAN on a slab", "program": "dft", "known_error": "In our r²SCAN tests, work functions were 0.2 eV too low on average and up to 0.7 (37 faces of 16 crystals), and five elements' mean surface energies within 21% of measurement; compounds' are untested."}, "notes": ["The slab has no spin, so any moment that Ni would take up at the face is left out.", "The surface stress is rough: in our test on one face of a metal, it went from 0.8 to 1.9 N/m with the mesh and the thickness.", "The cut breaks 19.5 W–P (2.50 to 2.53 Å), 4.9 Ni–P (2.57 Å) and 4.9 W–W (3.12 Å) bonds per nm², for the two new faces together.", "The slab's two sides differ, so its energy and stress are their means, and any pair of numbers is in the order of the terminations.", "The slab is bare and stoichiometric. A learned potential (PET-OMat) chose its cut and starting positions, from which r²SCAN relaxed it, with its middle held. A reconstruction may have been missed, and no other thickness was tried.", "The values leave out spin–orbit coupling."], "caution": "Some of these results are doubtful; see the notes after them.", "structure": {"cell": {"a": 12.579, "b": 3.268, "c": 8.471, "beta": 105.17}, "sites": [["W", "4i", 0.1747, 0, 0.8753], ["W", "4i", 0.3226, 0, 0.6314], ["Ni", "2a", 0, 0, 0], ["Ni", "2d", 0, 0.5, 0.5], ["P", "4i", 0.0193, 0, 0.3102], ["P", "4i", 0.3185, 0, 0.3448], ["P", "4i", 0.3746, 0, 0.9368]], "relaxed_in": "r²SCAN", "starting_structure": "a calculated one from the Materials Project", "slab": {"atoms": 24, "thickness_A": 16.4, "surface_cell": {"a": 3.27, "b": 6.5, "gamma": 104.6}}}, "values": {"mean_surface_energy_J_per_m2": 1.89, "work_function_eV": [5.07, 3.94], "mean_tensile_surface_stress_averaged_over_directions_N_per_m": 0.0, "outer_atoms_move_out_from_slab_middle_A": [{"P": -0.02}, {"W": -0.22}]}, "ground_state": {"method": "r²SCAN", "program": "dft", "energy_above_hull_meV_per_atom": 45, "magnetic_order": "none"}, "notes_on_the_results": {"notes": ["Another cut of this face gives 1.76 J/m², as the mean of its two sides.", "Another cut of this face, which the learned potential puts about as low or lower, wasn't calculated to the end or failed a check."]}, "run_times": {"this_property": ["The learned potential PET-OMat, first guess at the structure, which DFT may not use (12 atoms): 9 s on 4 vCPUs (AMD EPYC).", "The learned potential PET-OMat, screening and relaxations of candidate slabs, 3 runs (at most 112 atoms): from 77 s (1 face) to 8.4 min (15 faces) on 16 vCPUs (AMD EPYC), summing to 11 min.", "r²SCAN relaxation in a fixed cell, 7 runs (cell with vacuum): from 63 s (24 atoms, 72 k-points, 6 steps) to 2.3 min (48 atoms, 36 k-points, 7 steps) on 16 vCPUs (AMD EPYC), summing to 11 min.", "r²SCAN single point, 13 runs: from 28 s (12 atoms, 1,224 k-points) to 2.6 min (48 atoms, 81 k-points, cell with vacuum) on 16 vCPUs (AMD EPYC), summing to 18 min.", "Together these used 11 vCPU-hours.", "These runs were for 7 cuts of its faces together."]}}